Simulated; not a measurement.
{"formula": "MgPdCu2", "space_group": "P4/mmm", "property": "optical response and colour of a metal", "method": {"name": "r²SCAN", "program": "dft", "known_error": "In our tests on 21 metals, its reflectance near 633 nm missed the measured one by 4 percentage points in the median, but by 19 to 28 in copper, TiN and AuAl₂, and in an earlier test by 38 in VN."}, "notes": ["The spectrum is that of independent particles, without local fields or spin–orbit coupling. The free electrons' damping isn't calculated, but taken as 0.1 eV. The transitions between bands are smeared by 0.1 eV, and their lifetimes, which would smooth peaks and dips, are left out.", "A reflectance is a flat surface's at normal incidence, and the colour is that of its mirror reflection in daylight. They and ε are means over polarisations. The film is free-standing and has that mean ε, and the sunlight is AM1.5G. The sphere is far smaller than the wavelength, and a value for a range is a mean over photon energy.", "r²SCAN puts the filled d bands of Cu too high, so any transitions from them begin too low, in a true metal by some tenths of an eV.", "The lowest plasmon is taken as the first energy at which ε₁ rises through zero with an ε₂ under 2, or under 5 if that zero is sharp. The strongest peak of energy loss can lie far higher. Over 8 eV ε₁ often grazes zero, so the plasmon can be many eV wide, and another zero could have counted. Its energy hasn't been tested against measurement."], "values": {"unscreened_plasma_energy_of_free_electrons_eV": 6.22, "least_unscreened_plasma_energy_over_polarisations_eV": 4.97, "polarisation_of_plasmon_and_onset": "across c", "lowest_plasmon_eV": 9.18, "interband_onset_eV": null, "reflectance_percent": {"450 nm": 56, "550 nm": 63, "633 nm": 72, "650 nm": 73}, "permittivity_at_633_nm": {"ε1": -14, "ε2": 13}, "interband_ε2": {"0.5 eV": 48, "0.75 eV": 34, "1 eV": 31, "1.25 eV": 27, "1.5 eV": 25, "2 eV": 12, "3 eV": 8.1, "5 eV": 5.9}, "plasmonic_quality_−ε1/ε2_at_633_nm": 1.1, "colour_CIELAB": {"L*": 84, "a*": 3, "b*": 7, "C*": 8}, "sunlight_absorbed_by_an_opaque_piece_percent": 30, "daylight_through_a_10_nm_film_percent": 33, "width_of_hyperbolic_range_eV": 0.0, "absorption_of_a_small_sphere_in_water_um2_per_um3": {"400 to 700 nm": 23, "700 to 1350 nm": 3.7}, "mean_interband_ε2_from_800_to_2500_nm": 31}, "structure": {"cell": {"a": 3.741, "c": 3.869}, "sites": [["Mg", "1a", 0, 0, 0], ["Pd", "1c", 0.5, 0.5, 0], ["Cu", "2e", 0, 0.5, 0.5]], "relaxed_in": "r²SCAN", "starting_structure": "a calculated one from the Alexandria database"}, "ground_state": {"method": "r²SCAN", "program": "dft", "energy_above_hull_meV_per_atom": 64, "magnetic_order": "none"}, "notes_on_the_results": {"notes": ["The free electrons' plasma energy is 6.22 eV (6.8 across c and 5.0 along c). The plasmon is given for light polarised across c, where the crystal conducts best. With the transitions between bands, the lowest plasmon lies at 9.18 eV, where that polarisation's ε₁ rises through zero and ε₂, with the free electrons' part, is 1.8.", "For light polarised across c, the ε₂ of the transitions between bands is already over 1 at 0.3 eV, the lowest energy that is looked at, so no onset is given. A clear window, in which it stays under 1 just above the plasmon, is looked for only where the plasmon lies under 5 eV.", "At 633 nm, depending on the polarisation, it reflects 73% across c and 70% along c, a contrast of 4 points by the unrounded values.", "The absorption of a small sphere of it in water has no strong, clear peak between 0.5 and 5 eV, but rises to 85 μm² per μm³ by 5 eV. The sphere's plasmon needs ε₁ near −3.5 and a small ε₂."]}, "run_times": {"this_property": ["r²SCAN single point with independent-particle optics (4 atoms, 1,024 k-points, 58 bands, k·p interpolation between the k-points): 38 s on 4 vCPUs (AMD EPYC)."]}}